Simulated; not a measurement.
{"fragment": "Cu(CH3CH(CH2)CH3)", "formula": "CuC4H9", "abbreviations": {"CH3CH(CH2)CH3": "isobutyl, C4H9"}, "face": "η₂-CuAl(001)", "about": "Part of a network of reactions for the thermal atomic layer deposition of CuAl on itself. The slab was cut from the crystal at rev-vdW-DF2's lattice (a = 12.064, b = 4.085, c = 6.914 Å), and is 11.3 Å thick, with its lowest 70% of atoms held and Al and Cu outermost. That cell is monoclinic, with β = 124.9°. In rev-vdW-DF2 it had the lowest surface energy of 43 endings of 6 low-index faces that aren't polar, each in its smallest cell, at chemical potentials midway between those of the film's equilibria with its two neighbouring solids. In rev-vdW-DF2's tests of this slab with Cl, CO and an adatom, a finer k-mesh than the energies' moved an energy of adsorption by up to 0.02 eV (1.6%), a wider cell (where the site was the same) by 0.01 eV (1.1%), and more held layers by 0.05 eV (3.6%), where the percentages are of those energies' mean size. The film is taken to be this form of the crystal, though it may grow in another, or be amorphous.", "method": "Plane-wave PAW DFT. rev-vdW-DF2 made the structures and vibrations, from starts that learned potentials proposed, and r²SCAN+rVV10, optB88-vdW and RPBE are single points on those structures. optB88-vdW is close kin to rev-vdW-DF2, so their agreement shows little, and RPBE has no dispersion, so it binds large fragments too weakly. A star marks what is adsorbed. Each fragment is alone in its cell on a clean face, where a film that grows is crowded and rough. Energies are electronic, with no zero-point energy unless they say so. The slab is Al60Cu55, with its lowest 80 atoms held, in a cell of 1.23 nm² by 30 Å, with a dipole correction. Its k-mesh is 2×2 shifted for structures and 3×3 shifted for energies, which are extrapolated from a Gaussian smearing of 0.2 eV. Each energy had a search for lower electronic states. rev-vdW-DF2's also tested for a magnet, and the other methods have spin only where it found one. Free molecules and solids were relaxed in rev-vdW-DF2 too, in cells and meshes of their own, and each method has one cutoff for them and the slab. Atoms count as bonded within 1.22 times the sum of their covalent radii plus 0.1 Å, and hollows of different stacking aren't told apart. Wavenumbers are with the slab held still, so by the reduced mass the stretch of a bond to one of its atoms is too low, by up to about half where that atom is much the lighter.", "search": "The learned potential PET-MAD relaxed 112 starts, which were made by docking it at random sites. It then tried 96 changes to the lowest. Another learned potential relaxed 144 more starts. DFT relaxed 5 of the proposed structures.", "known_errors": ["Against 9 binding energies of H, O and small molecules on Ru, Rh and Ir, derived from measurements, the mean absolute error was 0.33 eV (29% of the mean size) in rev-vdW-DF2, 0.49 (43%) in r²SCAN+rVV10, 0.33 (29%) in optB88-vdW and 0.29 (25%) in RPBE. In rev-vdW-DF2, all of them were too strong. RPBE's error is mostly that of NH₃ and two alkanes, which it binds too weakly or not at all. In rev-vdW-DF2, 7 differences between them of over 0.2 eV (0.61 on average) were 25% off, and 100% had the right sign. So rev-vdW-DF2 missed our pass mark (0.2 eV and 25%, with differences under 50% off and 85% right in sign). Trends between faces are barely tested. No measured case had a halogen, a precursor or a large ligand, or was on Mo or a compound.", "In all 26 whole reactions that were checked against tabulated enthalpies (of metal halides, carbonyls and RuO₄), all four methods put the way from the gaseous precursor to the film too far uphill, by a mean 1.6 to 1.9 eV a molecule (47% to 57% of the mean size). Their spread doesn't show this error, and how it's shared among the steps is unknown.", "A random 75 early fragments were searched again, about three times as hard and from another seed. In rev-vdW-DF2 that found a state over 0.1 eV lower (3% of a mean formation energy) in 6 of them, by at most 0.8 eV. The larger ones among them had had about 50 to 65 starts on PET-MAD, where later ones have 112."], "formation_energy_eV": {"reaction": "Cu(solid) + 4 CH4(g) → Cu(CH3CH(CH2)CH3)* + 3.5 H2(g)", "rev-vdW-DF2": 2.22, "r²SCAN+rVV10": 2.56, "optB88-vdW": 2.14, "RPBE": 3.3, "range": "1.16 eV, 45% of their mean size (0.42 eV without RPBE)", "signs": "agree"}, "in_rev-vdW-DF2": {"bonded": "Cu to 3 Al and 2 Cu; C to 1 Al", "bonds_to_the_slab_Å": {"Cu1–Al(s)": [2.44, 2.48, 2.5], "Cu1–Cu(s)": [2.49, 2.51], "C2–Al(s)": [2.18]}, "own_bonds_Å": {"Cu1–C2": 2.11, "C2–C5": 1.54, "C5–C7": 1.53, "C5–C11": 1.53}, "bader_charge_e": -1.01, "bader_charges_e": {"Cu1": -0.41, "C2": -0.6, "C5": 0.07, "C7": 0.03, "C11": 0.01}, "work_function_eV": {"clean": 4.09, "with_it": 3.94}, "d_band_centre_of_the_bonded_atoms_when_clean_eV": -3.59, "largest_move_of_a_slab_atom_Å": 0.46, "wavenumbers_cm-1": "40 49 63 118 131 138 156 203 229 235 282 361 389 502 541 800 892 925 939 972 1051 1137 1153 1173 1286 1298 1341 1350 1366 1423 1432 1444 1447 2752 2767 2899 2911 2929 2964 2989 2994 2998", "poses_and_their_eV_above_it_on_the_structures_mesh": [["Cu to 3 Al and 2 Cu; C to 1 Al", 0.0], ["Cu to 3 Al and 2 Cu; C to 1 Al", 0.13], ["Cu to 3 Al and 2 Cu; C to 1 Al", 0.23]], "structure_Å": "Cu1 0.00 0.00 1.17; C2 0.93 1.48 2.36; H3 2.03 1.59 2.46; H4 0.75 0.56 2.97; C5 0.20 2.66 3.03; H6 0.19 3.51 2.32; C7 0.96 3.13 4.28; H8 1.01 2.32 5.03; H9 0.46 3.99 4.74; H10 1.99 3.42 4.03; C11 -1.25 2.32 3.35; H12 -1.77 3.19 3.79; H13 -1.31 1.49 4.07; H14 -1.80 2.02 2.45; Cu(s) -0.03 -0.09 -1.32; Al(s) 1.17 1.93 0.24; Cu(s) -1.12 -1.93 0.02; Al(s) 1.40 -1.76 0.10; Al(s) -2.20 0.33 0.08"}, "run_times": ["a search for a fragment's poses with the learned potential PET-MAD (129 atoms): 1,280 s on 16 vCPUs (AMD EPYC).", "relaxations with a learned potential, and not DFT (129 atoms): 19 s on one shared H100.", "rev-vdW-DF2 relaxation of a slab, 6 runs (115 to 129 atoms): 109 to 633 s each on 16 vCPUs (AMD EPYC, Intel Xeon).", "rev-vdW-DF2 single point on a slab, with a search for lower electronic states, 3 runs (115 to 129 atoms): 36 to 521 s each on 16 vCPUs (AMD EPYC).", "r²SCAN+rVV10 single point on a slab, with a search for lower electronic states, 2 runs (115 to 129 atoms): 228 to 700 s each on 16 vCPUs (AMD EPYC, Intel Xeon).", "optB88-vdW single point on a slab, with a search for lower electronic states, 2 runs (115 to 129 atoms): 135 to 297 s each on 16 vCPUs (Intel Xeon).", "RPBE single point on a slab, with a search for lower electronic states, 2 runs (115 to 129 atoms): 63 to 85 s each on 16 vCPUs (AMD EPYC).", "rev-vdW-DF2 force constants of an adsorbate by finite differences in the DFT code, 3 runs (129 atoms): 759 to 1,688 s each on 16 vCPUs (AMD EPYC, Intel Xeon)."]}